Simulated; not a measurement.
{"material": "amorphous Al₅₀Si₅₀ oxynitride with 47% N", "family": "silicate glasses and oxynitrides", "design": {"base": "Si", "second": "Al", "second_percent": 50, "third": null, "third_percent": 0, "fourth": null, "fourth_percent": 0, "nitrogen": 47}, "nominal_atomic_percent": {"Al": 20.69, "N": 27.55, "O": 31.07, "Si": 20.69}, "method": "One cell of this glass, which learned potentials quenched from the melt and DFT then relaxed. One cell's values scatter about the glass's. Springs kept the hot anions from pairing. So fast a quench leaves more disorder than a real glass has, and the composition may really crystallise or unmix. VASP then calculated the cells in r²SCAN+rVV10 at one k-point, without spin. A cell counts as relaxed if no force is over 0.15 eV/Å. A learned potential proposes how the ions follow a strain or a field, and directions in which it slides are pinned. That can leave one cell's modulus a fifth too high. The moduli are Voigt's averages, an upper bound. Neighbours are counted within 1.32 times the cation's usual distance to its three nearest anions, and their means are over the cations. The mean bond length averages each kind of bond's median. The formation energy is from the elements' crystals and molecules, whose runs had their own cutoff and k-meshes, with no correction. The electrons' responses are plain r²SCAN's. The spectrum is of independent electrons on a finer mesh, with the empty bands raised by HSE06's shift. Tauc's line is fitted where α is 30,000 to 200,000 per cm, and no gap is given where it ends well below the cells' lowest transitions. The index is at 633 nm, from ε∞ in a finite field, with that spectrum's dispersion.", "check_against_measurements": {"summary": "Against measurements on dense films and bulk glasses of oxides and oxynitrides, this method's mean error, and its root-mean-square error in a change, were: density 1% low and 5% (45 cases); Young's modulus 18% low and 21% (29 cases); index 1% high and 3% (34 cases); dielectric constant κ 3% low and 37% (76 cases); Tauc gap 13% low and 23% (31 cases, and 1 with no value). Over amorphous materials of all sorts, they were 1% high and 2% for 50 bond lengths, and 1% high and 13% for 53 coordination numbers. No formation energy or thermal conductivity was compared.", "properties": {"density": {"bar": "met", "least_change_taken_as_resolved": "12%"}, "Young's modulus": {"bar": "missed, with an error in a change of 21% (23% among films), against a bar of 11% and 64% for predicting no change", "least_change_taken_as_resolved": "26%"}, "refractive index": {"bar": "missed, with an error in a change of 4.1% among films, against a bar of 3.5% and 19% for predicting no change", "least_change_taken_as_resolved": "7%"}, "dielectric constant κ": {"bar": "missed, with an error in a change of 37% (45% among films), against a bar of 15% and 90% for predicting no change", "least_change_taken_as_resolved": "57%"}, "Tauc gap": {"bar": "missed, with an error in a change of 23%, against a bar of 9% and 39% for predicting no change", "least_change_taken_as_resolved": "26%"}, "mean bond length": {"bar": "missed, with an error in a change of 2.7% among films, against a bar of 2% and 22% for predicting no change", "least_change_taken_as_resolved": "4%"}, "mean coordination number": {"bar": "missed, with an error in a change of 13% (15% among films), against a bar of 10% and 69% for predicting no change", "least_change_taken_as_resolved": "17%"}}}, "atoms_in_the_cell": {"Al": 21, "N": 29, "O": 32, "Si": 22}, "density_g_per_cm3": 2.929, "youngs_modulus_gpa": 177.619, "mean_coordination": 4.14, "mean_bond_length_angstrom": 1.776, "formation_energy_ev_per_atom": -2.112, "static_dielectric_constant": 8.17, "refractive_index": 1.812, "tauc_gap_ev": 5.262, "bulk_modulus_gpa": 123.835, "shear_modulus_gpa": 70.431, "electronic_dielectric_constant": 3.212, "hse06_gap_between_levels_at_gamma_ev": 4.442, "failures": [], "structure_from_the_learned_potential": {"cubic_cell_side_angstrom": 10.618, "positions_angstrom": {"Al": [[10.128, 3.741, 5.705], [1.021, 2.723, 7.729], [0.131, 4.667, 9.521], [5.307, 0.107, 10.039], [1.917, 9.256, 7.989], [5.845, 7.612, 5.639], [3.652, 1.36, 7.163], [1.321, 7.674, 1.423], [6.823, 7.615, 2.674], [3.797, 1.102, 4.257], [1.659, 2.171, 2.338], [8.315, 10.345, 3.645], [8.398, 6.281, 5.186], [0.493, 5.279, 3.785], [8.938, 1.306, 6.274], [2.369, 2.71, 10.078], [2.482, 4.811, 5.493], [10.224, 8.17, 9.202], [5.509, 5.14, 3.781], [1.901, 10.231, 0.162], [0.891, 6.142, 7.17]], "N": [[1.284, 6.261, 5.185], [0.092, 1.881, 6.364], [0.766, 1.061, 3.52], [4.136, 9.982, 3.74], [7.436, 5.998, 9.312], [0.576, 2.726, 9.508], [10.219, 6.285, 8.557], [9.082, 3.778, 8.709], [6.658, 6.593, 4.309], [2.938, 7.236, 0.566], [1.428, 9.093, 4.482], [3.456, 2.229, 2.906], [6.354, 3.578, 4.18], [2.288, 1.307, 0.724], [0.321, 6.511, 2.472], [4.166, 2.889, 0.198], [3.977, 7.881, 5.586], [9.507, 7.781, 5.452], [9.466, 5.04, 0.511], [7.623, 1.068, 7.502], [5.247, 8.144, 1.903], [1.229, 3.632, 4.621], [5.162, 0.442, 1.306], [8.985, 9.146, 8.035], [2.828, 5.64, 7.227], [2.893, 2.894, 8.021], [7.968, 6.745, 1.561], [1.042, 9.289, 9.517], [4.816, 4.885, 9.139]], "O": [[0.548, 4.359, 7.069], [0.578, 3.539, 1.92], [2.824, 10.542, 7.479], [4.521, 5.615, 2.45], [9.095, 2.411, 0.589], [5.055, 1.094, 8.386], [9.3, 0.801, 9.378], [6.899, 10.157, 9.667], [6.902, 9.416, 3.105], [4.849, 1.703, 5.626], [5.293, 7.499, 9.763], [8.647, 2.74, 5.242], [2.563, 1.397, 5.505], [8.622, 3.705, 2.742], [6.036, 3.309, 7.028], [4.279, 4.465, 5.174], [9.719, 9.616, 2.96], [9.554, 5.074, 4.642], [5.392, 6.718, 7.286], [6.493, 4.521, 0.716], [3.768, 9.681, 10.155], [2.911, 7.551, 3.092], [7.709, 1.298, 3.356], [1.111, 8.031, 6.94], [8.813, 10.355, 5.428], [6.571, 2.741, 9.52], [8.092, 5.576, 6.758], [10.304, 7.685, 0.369], [7.044, 8.661, 6.197], [3.259, 7.948, 8.363], [2.061, 4.719, 9.682], [1.402, 9.476, 1.782]], "Si": [[9.635, 3.601, 1.5], [7.796, 2.814, 3.807], [1.126, 1.893, 4.963], [7.707, 5.546, 0.352], [3.237, 4.542, 8.514], [8.136, 10.508, 8.69], [9.52, 2.382, 9.623], [5.82, 6.25, 8.864], [6.392, 2.061, 8.051], [3.139, 8.684, 4.279], [9.66, 6.579, 1.401], [3.78, 8.048, 9.978], [5.417, 3.236, 5.526], [0.605, 7.838, 5.316], [8.622, 8.931, 6.377], [3.98, 7.048, 1.943], [0.64, 10.009, 3.209], [5.492, 3.73, 10.274], [5.288, 9.767, 2.448], [8.666, 5.356, 8.243], [3.741, 7.074, 7.036], [3.961, 1.684, 1.394]]}}, "structure_relaxed_by_dft": {"cubic_cell_side_angstrom": 10.603, "positions_angstrom": {"Al": [[10.115, 3.73, 5.696], [1.025, 2.719, 7.716], [0.145, 4.654, 9.504], [5.298, 0.103, 10.03], [1.913, 9.241, 7.972], [5.836, 7.611, 5.628], [3.651, 1.358, 7.15], [1.34, 7.658, 1.447], [6.816, 7.61, 2.676], [3.799, 1.104, 4.25], [1.659, 2.177, 2.338], [8.302, 10.332, 3.638], [8.379, 6.262, 5.179], [0.496, 5.257, 3.778], [8.928, 1.301, 6.272], [2.374, 2.712, 10.068], [2.466, 4.789, 5.499], [10.207, 8.163, 9.198], [5.494, 5.134, 3.784], [1.906, 10.217, 0.159], [0.891, 6.132, 7.163]], "N": [[1.28, 6.243, 5.184], [0.094, 1.872, 6.361], [0.762, 1.056, 3.509], [4.126, 9.971, 3.73], [7.433, 6.002, 9.301], [0.58, 2.728, 9.492], [10.206, 6.277, 8.545], [9.057, 3.76, 8.673], [6.649, 6.581, 4.3], [2.933, 7.215, 0.554], [1.418, 9.076, 4.47], [3.452, 2.233, 2.906], [6.34, 3.572, 4.179], [2.28, 1.312, 0.726], [0.324, 6.496, 2.476], [4.164, 2.89, 0.197], [3.968, 7.868, 5.565], [9.485, 7.764, 5.441], [9.453, 5.035, 0.504], [7.607, 1.052, 7.489], [5.238, 8.132, 1.898], [1.227, 3.619, 4.618], [5.155, 0.444, 1.299], [8.975, 9.126, 8.02], [2.821, 5.637, 7.225], [2.897, 2.892, 8.003], [7.965, 6.748, 1.564], [1.041, 9.28, 9.501], [4.824, 4.878, 9.12]], "O": [[0.556, 4.352, 7.057], [0.564, 3.536, 1.943], [2.826, 10.524, 7.467], [4.499, 5.598, 2.455], [9.083, 2.404, 0.585], [5.046, 1.088, 8.389], [9.289, 0.792, 9.357], [6.885, 10.124, 9.653], [6.885, 9.409, 3.108], [4.855, 1.684, 5.626], [5.282, 7.492, 9.748], [8.636, 2.736, 5.238], [2.564, 1.389, 5.497], [8.597, 3.71, 2.732], [6.037, 3.3, 7.025], [4.262, 4.446, 5.185], [9.696, 9.593, 2.944], [9.54, 5.063, 4.642], [5.383, 6.717, 7.27], [6.484, 4.528, 0.722], [3.754, 9.675, 10.144], [2.891, 7.555, 3.059], [7.701, 1.301, 3.345], [1.116, 8.019, 6.924], [8.807, 10.346, 5.41], [6.569, 2.733, 9.517], [8.061, 5.579, 6.755], [10.307, 7.672, 0.369], [7.02, 8.679, 6.182], [3.257, 7.948, 8.341], [2.066, 4.707, 9.677], [1.405, 9.465, 1.775]], "Si": [[9.612, 3.601, 1.493], [7.784, 2.817, 3.803], [1.125, 1.882, 4.956], [7.696, 5.555, 0.355], [3.241, 4.537, 8.504], [8.12, 10.48, 8.675], [9.508, 2.375, 9.602], [5.819, 6.25, 8.846], [6.387, 2.049, 8.048], [3.129, 8.674, 4.264], [9.658, 6.572, 1.402], [3.767, 8.04, 9.957], [5.409, 3.226, 5.527], [0.597, 7.817, 5.3], [8.607, 8.92, 6.361], [3.975, 7.033, 1.927], [0.633, 9.992, 3.197], [5.491, 3.73, 10.263], [5.279, 9.755, 2.439], [8.655, 5.345, 8.232], [3.728, 7.066, 7.016], [3.956, 1.688, 1.393]]}}, "run_times": ["melt and quench on the learned potential PET-MAD-S 1.6 (with VASP's single points, to correct its pressure), 6 runs (99 to 104 atoms): 5,234 to 7,136 s each on 4 vCPUs (AMD EPYC, Intel Xeon).", "r²SCAN+rVV10 relaxation in VASP, 6 runs (99 to 104 atoms): 187 to 481 s each on 16 vCPUs (AMD EPYC, Intel Xeon).", "r²SCAN response to a field in VASP, 4 runs (99 to 104 atoms): 371 to 1,134 s each on 16 vCPUs (AMD EPYC, Intel Xeon).", "r²SCAN+rVV10 force constants in VASP, 4 runs (99 to 104 atoms): 394 to 524 s each on 16 vCPUs (AMD EPYC, Intel Xeon).", "r²SCAN+rVV10 elastic constants in VASP, 6 runs (99 to 104 atoms): 667 to 1,562 s each on 16 vCPUs (AMD EPYC, Intel Xeon).", "HSE06 levels in VASP, 4 runs (99 to 104 atoms): 104 to 363 s each on 16 vCPUs (AMD EPYC).", "r²SCAN optical spectrum in VASP, 4 runs (99 to 104 atoms): 367 to 1,193 s each on 16 vCPUs (AMD EPYC)."]}